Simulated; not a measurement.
{"formula": "BeTe", "space_group": "F-43m", "property": "point defect", "of": {"defect": "O on Te's site"}, "method": {"name": "r²SCAN supercell at one k-point, searched from several starting structures in PBEsol, corrected for its size, and set against HSE06's band edges", "program": "VASP 6.6.1, with our DFT code for the band edges and the permittivity, and pydefect 0.10.1 for the correction", "known_error": "This sort of defect wasn't checked systematically, but donors' levels deeper than 0.1 eV were 0.4 eV from measured ones on average, and anion vacancies' 0.6 eV; formation energies were 0.5 eV off for Schottky and Frenkel pairs, nearly all in halides, and a like calculation of neutral oxygen vacancies was 0.8 eV off."}, "notes": ["O₂ is taken as no richer than at 1000 K and 1 bar, and all else is at 0 K.", "An electron that might trap itself beside it wasn't sought. Only the nearest neighbours are listed, so longer bonds may be left out. HSE06 often makes so wide a gap too narrow, by a few tenths of an eV or, in the widest, by over 2 eV, so levels may lie further from one edge or both than is given, and one just inside the true gap may be missed. The edges' error also passes into the formation energies of charged states, and of those with a shallow or localised carrier.", "The remaining notes are on the crystal's structure and ground state.", "The gap in r²SCAN is typically 20 to 30% too narrow, by our tests.", "With spin–orbit coupling a gap in r²SCAN is usually too narrow, so it needn't be nearer the real one than the gap without."], "values": {"host_band_gap_eV": 2.7, "stable_charges": [0, -2], "transition_levels": [{"charges": "0/-2", "above_valence_band_eV": 1.45, "below_conduction_band_eV": 1.24}], "formation_energy_with_fermi_level_at_valence_band_top_eV": {"0": 3.92, "-1": 5.65, "-2": 6.83}, "formation_energy_with_fermi_level_in_mid_gap_eV": 3.92, "growth_for_these_energies": {"favours_the_defect": "most", "chemical_potentials_from_elements_at_0_K_eV": {"O": -5.03, "Te": 0.0}, "in_equilibrium_with": ["solid BeO from the Materials Project"]}, "capture_of_a_carrier": {"charge_before": -1, "captures": "electron", "zero_phonon_line_eV": 1.51, "relaxation_energy_eV": 0.34, "mean_phonon_energy_meV": 53, "huang_rhys_factor": 6.4, "classical_barrier_to_nonradiative_capture_eV": 1.03, "emission_peak_if_radiative_eV": 1.18, "emission_width_at_300_K_eV": 0.36}}, "structure": {"cell": {"a": 5.658}, "sites": [["Be", "4a", 0, 0, 0], ["Te", "4c", 0.25, 0.25, 0.25]], "relaxed_in": "r²SCAN", "starting_structure": "a calculated one from the Materials Project"}, "ground_state": {"method": "r²SCAN", "program": "our DFT code", "energy_above_hull_meV_per_atom": 0, "magnetic_order": "none"}, "notes_on_the_results": {"notes": ["Charges from +2 to −2 were calculated, in a supercell of 54 atoms whose images lie 12.0 Å apart. There, at one mean-value k-point, away from Γ, VASP relaxed 16 defect structures with PBEsol, and then, with r²SCAN, the best at each charge that the defect held. A relaxation stops, often at its first step in the second functional, once it is predicted to gain under 4 meV more in the first or 8 meV in the second, and that gain is counted. One that runs out of steps may have up to 50 meV left. The size correction (after Kumagai and Oba) uses a static permittivity of 8.2.", "Aligned by the mean electrostatic potential, HSE06's valence-band top lies 0.29 eV below r²SCAN's, and its conduction-band bottom 0.04 eV above r²SCAN's, whose gap is 2.37 eV with the supercell's settings. These values leave out spin–orbit coupling, which narrows the ground state's gap by 0.29 eV. Unless it is said below, a deep level stays put while those edges move, so its depth changes by that edge's shift.", "The level (0/−2) takes more than one electron at once (negative U), and there the charge −1 lies 0.27 eV higher.", "At a charge of 0, it has 4 Be at 1.83 to 1.87 Å, where Te had 4 Be at 2.45 Å. At a charge of −2, it has 3 Be at 1.47 to 1.60 Å, where Te had 4 Be at 2.45 Å, and lies 1.0 Å off the site, and one Be atom has moved 2.6 Å towards the defect's site.", "At a charge of −1 the defect can capture an electron from the conduction-band bottom, which frees 1.51 eV. The atoms then move, by 2.0 amu^½ Å in mass-weighted distance, and give 0.34 eV to phonons, so the emission peaks at 1.18 eV. Of that relaxation, 0.06 eV is the correction for the cell's size, mostly for the ions' polarisation beyond it. The motion and its forces are only those within the cell. By the forces that set off that motion, the phonons' mean energy is 53 meV, and so the Huang–Rhys factor is 6.4. That makes the band 0.31 eV wide at half its height in the cold, and 0.36 eV at 300 K. The two states' parabolas cross 1.0 eV up, which is the classical barrier to capture without light. Any error in HSE06's gap passes into these energies. This capture is at the level (−1/−2), 1.18 eV above the valence-band top and 1.51 eV below the conduction-band bottom. That isn't among the levels above, since the state at a charge of −1 misses being stable by 0.27 eV where it comes nearest. In that state, with one unpaired electron and 60% of the atoms' spin on two Be, it has 3 Be at 1.47 to 1.62 Å, where Te had 4 Be at 2.45 Å, and lies 0.9 Å off the site, and one Be atom has moved 2.6 Å towards the defect's site. Stiff modes rule the phonons' mean energy, so the Huang–Rhys factor is a lower bound. In our tests in GaN, this method's emission peaks were 0.15 to 0.9 eV too low."]}, "run_times": {"this_property": ["Our DFT code, r²SCAN single point (2 atoms, 6×6×6 k-mesh): 3 s on 4 vCPUs (Intel Xeon).", "Our DFT code, HSE06 single point (2 atoms, 6×6×6 k-mesh): 4 s on 16 vCPUs (Intel Xeon).", "Our DFT code, r²SCAN single point with band energies (2 atoms, 7×7×7 k-mesh, bands at 4 k-points): 6 s on 4 vCPUs (Intel Xeon).", "Our DFT code, r²SCAN DFPT Γ-point phonons, permittivity and Born charges with their ground state (2 atoms, 6×6×6 k-mesh, 6×6×6 k-mesh for the density and further k-points of its own for the field's response): 9 s on 4 vCPUs (Intel Xeon).", "pydefect, finite-size charge corrections, 18 runs: 2 s each on 4 vCPUs (AMD EPYC), summing to 36 s.", "Its runs, timed or not, include those on the perfect crystal, and any on an element, but not those behind its hull of competing phases."]}}